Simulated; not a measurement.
{"formula": "Cs2Ba2PuO6", "space_group": "C2/m", "property": "magnetic ground state among collinear orders", "method": {"name": "r²SCAN", "program": "dft", "known_error": "On compounds of Ce, Yb and the actinides in our tests, it told rightly whether a magnet has a net moment or is an antiferromagnet in 29 of 41, and gave moments to 30 of 43 that have no magnetic order."}, "notes": ["The moments are spins alone, and a site's is that within a sphere whose radius is about 0.4 of its atom's shortest bond.", "A label such as O1 counts that element's sites, in the structure's order.", "The values with spin–orbit coupling rest on a further run, with no atom moved and the spins started along c. All the others leave it out. A small change in an actinide's spin doesn't show that the coupling matters little.", "A partly filled 5f shell has several states in r²SCAN, and a calculation can end in one that is up to 0.1 eV per atom above the lowest, with another gap and another ranking of the magnetic orders.", "The moments on plutonium are the spins alone, without the orbital moment, which opposes the spin and is usually as large or larger. The real moments on plutonium, and their order, may be quite different, or they may vanish.", "r²SCAN puts the filled 5f levels of plutonium too high and the empty ones too low, so the real gap may be much wider than r²SCAN's, as it was by 1.5 to 2 eV in our tests of three dioxides."], "caution": "Some of these results are doubtful; see the notes after them.", "structure": {"cell": {"a": 6.683, "b": 11.17, "c": 7.17, "beta": 106.17}, "sites": [["Cs", "4g", 0, 0.1679, 0], ["Ba", "4h", 0, 0.3379, 0.5], ["Pu", "2c", 0, 0, 0.5], ["O", "4i", 0.2038, 0, 0.3258], ["O", "8j", 0.1802, 0.1376, 0.6597]], "relaxed_in": "r²SCAN", "starting_structure": "a calculated one from the Alexandria database"}, "values": {"magnetic_order": "ferromagnetic", "kind_of_order_is_decided_in_this_method": false, "net_moment_μB_per_formula_unit": 2.0, "magnetisation_T": 0.091, "site_moments_μB": {"Pu": 2.1, "O1": -0.06, "O2": -0.08}, "with_spin_orbit": {"sizes_of_spin_moments_μB": {"Pu": 1.91}, "net_spin_moment_μB_per_formula_unit": 1.87}, "without_it_on_the_same_k_points": {"sizes_of_spin_moments_μB": {"Pu": 2.1}, "net_spin_moment_μB_per_formula_unit": 2.0}, "list_of_orders": [{"order": "spins opposed in half of the Pu–Pu pairs at 6.51 Å and none at 7.18 Å", "energy_meV_per_magnetic_atom": -4.0}, {"order": "spins opposed in half of the Pu–Pu pairs at 6.51 Å and all at 7.18 Å", "energy_meV_per_magnetic_atom": -3.9}, {"order": "parallel spins", "energy_meV_per_magnetic_atom": 0}, {"order": "spins opposed in none of the Pu–Pu pairs at 6.51 Å and all at 7.18 Å", "energy_meV_per_magnetic_atom": 0.2}, {"order": "spins opposed in all of the Pu–Pu pairs at 6.51 Å and all at 7.18 Å", "energy_meV_per_magnetic_atom": 0.6}]}, "ground_state": {"method": "r²SCAN", "program": "dft", "energy_above_hull_meV_per_atom": 41}, "notes_on_the_results": {"notes": ["By their coarse meshes of k-points, the list's energies can be several meV off.", "The magnetic order is undecided, since the lowest states are too close to rank with confidence. One of them has opposed spins and no net moment, and the values are for another.", "This is the lowest state found from seven collinear starts. The list's distances and energies, per Pu, are from rougher runs with fewer k-points, on the structure to which parallel spins first relaxed. With the two compared states relaxed and with the full k-points, the best other state lies 0.8 meV per Pu higher. In the rougher runs, an opposed order at −3.9 meV per Pu has a gap in r²SCAN that is 0.19 eV wider than parallel spins'. The list leaves out further states, from +0.7 up.", "Parallel spins gain 13.6 meV per Pu by a distortion that changes the crystal's symmetry, to which an opposed order led, and the comparison allows for that. Much of that gain may come from another filling of the f orbitals, and not from the atoms' moves.", "A distortion to a lower symmetry shifts atoms by up to 0.01 Å, which is averaged out in the structure that is given."]}}